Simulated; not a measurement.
{"formula": "Sb2S3", "space_group": "Pnma", "property": "a calculation that gave no result", "of": {"calculation": "a search for hops in a learned potential", "settings": {"ion": "Sb", "by": "vacancy"}}, "method": {"name": "a search for hops in a learned potential, for the crystal as relaxed in r²SCAN+rVV10", "program": "UPET 0.3.1, and our DFT code"}, "notes": ["The remaining notes are on the crystal's structure and ground state.", "The gap in r²SCAN+rVV10 is typically 20 to 30% too narrow, by our tests."], "caution": "The crystal's structure or ground state is in some doubt; see the notes after the results.", "structure": {"cell": {"a": 11.472, "b": 3.841, "c": 11.215}, "sites": [["Sb", "4c", 0.029, 0.25, 0.1734], ["Sb", "4c", 0.3525, 0.25, 0.9652], ["S", "4c", 0.0496, 0.25, 0.6224], ["S", "4c", 0.2048, 0.25, 0.3092], ["S", "4c", 0.376, 0.25, 0.5607]], "relaxed_in": "r²SCAN+rVV10", "starting_structure": "a measured one from the Crystallography Open Database"}, "ground_state": {"method": "r²SCAN+rVV10", "program": "our DFT code", "energy_above_hull_meV_per_atom": 0, "magnetic_order": "none"}, "notes_on_the_results": {"notes": ["No barrier is given for Sb by vacancies, since the search in the learned potential failed to reach the saddle of a hop that may decide the barrier, and a second search, in PET-OMat, gave no sound path either. So DFT had no sound path to calculate. The search ran in the learned potential PET-MAD, in a supercell of 60 atoms that repeats every 11.2 Å, with the crystal's lattice held. The vacancy and its saddles were then relaxed again in a cell of 240 atoms (19.8 Å), whose energies are given. The potential has no notion of charge. The vacancy is lowest at Sb1. It is 0.17 eV higher at Sb2. Energies are counted from the vacancy's lowest form. The vacancy's lowest hops are one from Sb2 to Sb2, of 3.97 Å, with its saddle at 1.26 eV (0.99 in the smaller cell); one from Sb2 to Sb2, of 3.84 Å along b, at 1.32 eV; one from Sb1 to Sb2, of 4.38 Å in the ac plane, at 1.52 eV; one from Sb1 to Sb2, of 4.03 Å, at 1.84 eV (1.14 in the smaller cell). Of 11 candidate hops, 4 were followed to a saddle. As the potential relaxes them, without DFT, the hops that it followed to a saddle cross the crystal along b at 1.26 eV, which is at best an upper limit. That figure doesn't count as a value. Halfway along, and roughly relaxed by the potential in the smaller cell, one hop whose saddle wasn't reached lies at 1.25 eV. The search broke down there, so that is no result. Its band had its highest image at 6.15 eV when given up, which is no result either. The search was then repeated with PET-OMat as the potential. As the potential relaxes them, without DFT, the hops that it followed to a saddle cross the crystal along b at 1.19 eV, which is at best an upper limit. That figure doesn't count as a value. Halfway along, and roughly relaxed by the potential in the smaller cell, one hop whose saddle wasn't reached lies at 0.61 eV. The search broke down there, so that is no result. Its band had its highest image at 4.80 eV when given up, which is no result either. Every barrier, place, length and energy here, but the perfect crystal's, comes from structures that the learned potential relaxed and DFT didn't. Fixed settings of the search for hops, unless a run says otherwise: BFGS relaxes the defect's forms to 0.015 eV/Å or for 150 steps, whichever comes first. A band starts with 5 to 9 images between its ends, and has springs of 1 eV/Å² and the improved tangent. FIRE moves it to 0.3 eV/Å or for 25 steps, and then, with its top image climbing and looser limits for the others, to 0.04 eV/Å or for 80 steps. A band that passes a resting place is split there. A top image that hasn't settled is then moved on its own, by BFGS. A hop is given up if its ends relax to other places, if over 0.12 eV/Å is left on its top image, or if an atom jumps over 2.2 Å between images. In a larger cell BFGS relaxes each form and saddle to 0.01 eV/Å or for 110 steps, with a saddle kept from moving along its band. Any band still running 120 minutes into the search is stopped, and so is any relaxation at 180 minutes. Within one search, any second potential only recalculates the energies, with no atom moved, and its figures aren't given here.", "The remaining notes are on the crystal's structure and ground state.", "Only estimates put some other structures of this formula higher, so one may still be lower. They rest partly on a stored DFT result in ABINIT's r²SCAN, shifted by a fit to the scale of our DFT code's r²SCAN+rVV10, and partly on a structure that a learned potential relaxed, and DFT didn't."]}, "run_times": {"this_calculation": ["The learned potential PET-MAD, relaxations and nudged elastic bands for a vacancy's hops (59 atoms, at least 4 paths, minima and saddles relaxed again with 239 atoms): 19 min on 16 vCPUs (AMD EPYC).", "The learned potential PET-OMat, relaxations and nudged elastic bands for a vacancy's hops (59 atoms, at least 4 paths, minima and saddles relaxed again with 239 atoms): 22 min on 16 vCPUs (AMD EPYC).", "Together these used 11 vCPU-hours."]}}